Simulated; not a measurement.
{"formula": "CuAsTe3", "space_group": "Cmc2_1", "property": "electronic permittivity and Born charges", "method": {"name": "HSE06 perturbation theory, with the ions held, on the structure from r²SCAN+rVV10", "program": "dft", "known_error": "In our tests of HSE06 on 19 crystals without moments, the electronic permittivity was typically 2% from the measured one, and at worst 35% too low."}, "notes": ["The structure's stability wasn't tested in HSE06.", "The remaining notes are on the crystal's structure and ground state.", "r²SCAN+rVV10 puts Cu's and Ag's filled d levels too high, so such a compound's gap is typically 0.6 to 1.1 eV too narrow, and can close."], "caution": "Some of these results are doubtful; see the notes after them.", "values": {"electronic_permittivity": null, "refractive_index": null, "principal_refractive_indices": null, "birefringence": null, "reflectance_below_the_gap": null, "electronic_polarisability_Å3_per_formula_unit": null, "electronic_permittivity_tensor": null, "born_charges_e": null}, "structure": {"cell": {"a": 4.219, "b": 18.825, "c": 7.006}, "sites": [["Cu", "4a", 0, 0.0549, 0], ["As", "4a", 0, 0.3378, 0.0384], ["Te", "4a", 0, 0.0695, 0.6388], ["Te", "4a", 0, 0.2683, 0.4022], ["Te", "4a", 0, 0.3881, 0.6333]], "relaxed_in": "r²SCAN+rVV10", "starting_structure": "a calculated one from the Alexandria database"}, "ground_state": {"method": "r²SCAN+rVV10", "program": "dft", "energy_above_hull_meV_per_atom": 56, "magnetic_order": "none"}, "notes_on_the_results": {"notes": ["The numbers that follow are only as calculated, and are too unsure to count as results. The response to a field didn't converge with the k-points of our usual mesh, and no finer one was run.", "Electronic permittivity ε∞, with the ions held: 19.05 along a, 18.73 along b and 23.66 along c, with a mean of 20.48. Well below the gap and above the vibrations, the mean gives a refractive index of 4.526, and the birefringence is 0.536.", "Born charges in e, as means over directions: Cu +0.49 (principal values +0.20, +0.50 and +0.77), As +5.74 (principal values +3.09, +6.00 and +8.14), Te1 −1.83 (principal values −3.87, −1.31 and −0.30), Te2 −2.82 (principal values −6.45, −1.92 and −0.11), Te3 −1.58 (principal values −4.37, −0.41 and +0.06).", "Where the gap without exact exchange is narrow or closed, as it is here, HSE06's electronic permittivity can be far off.", "Spin–orbit coupling closes the gap in r²SCAN+rVV10, so these values, which leave it out, may be far off."]}, "run_times": {"this_property": ["HSE06 single point (10 atoms, 36 k-points): 38 s on 16 vCPUs (Intel Xeon).", "HSE06 DFPT permittivity and Born charges with their ground state (10 atoms, 36 k-points): 19 min on 32 vCPUs (Intel Xeon).", "Together these used 10 vCPU-hours."]}}